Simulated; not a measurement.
{"formula": "CoPd2Pt6", "space_group": "P-6m2", "property": "magnetic moments under pressure", "method": {"name": "r²SCAN, from cells of slightly less and more volume with the shape and atoms relaxed, at 0 K", "program": "dft", "known_error": "In our tests of r²SCAN on three strongly magnetic metals, the net moment's fall with pressure was within 12% of the measured one in two of them, but three times too small in YFe₂, and in 29 crystals whose d ln m/d ln V was 1 or more, another meta-GGA found no magnetic order in half, and typically differed by a factor of two in the rest."}, "notes": ["The values leave out spin–orbit coupling.", "The remaining notes are on the crystal's structure and ground state.", "r²SCAN puts the magnetic metals Cr, Fe and Co too low in energy beside many of their compounds, so one that has been made can seem unstable, most of all where that element is among its competing phases.", "r²SCAN can give a metal moments that are too large, or that the real one lacks, and can choose the wrong order."], "caution": "Some of these results are doubtful; see the notes after them.", "values": {"log_moment_slope_with_log_volume": 0.56, "hydrostatic_bulk_modulus_GPa": 234}, "structure": {"cell": {"a": 2.725, "c": 21.004}, "sites": [["Co", "1a", 0, 0, 0], ["Pd", "2h", "1/3", "2/3", 0.3266], ["Pt", "2g", 0, 0, 0.2142], ["Pt", "2g", 0, 0, 0.4378], ["Pt", "2h", "1/3", "2/3", 0.0988]], "relaxed_in": "r²SCAN", "starting_structure": "a calculated one from the Alexandria database"}, "ground_state": {"method": "r²SCAN", "program": "dft", "energy_above_hull_meV_per_atom": 73, "magnetic_order": "antiferromagnetic"}, "notes_on_the_results": {"notes": ["With 2% less and more volume (steps of 0.02 in ln V), and the shape and atoms relaxed, in the same magnetic order, the pressure changes by +4.93 and −4.41 GPa, which is a bulk modulus of 234 GPa. Each 1% of volume changes a by 0.29% and c by 0.42%.", "The integral of the spin density's size, which is 0.49 μB per atom, changes by −1.20% when squeezed and by +1.03% when stretched, so d ln m/d ln V is 0.56.", "Its elastic constants didn't settle whether the structure is mechanically stable, and these results are for it with its symmetry kept."]}, "run_times": {"this_property": ["r²SCAN relaxation in a fixed cell, 5 runs (18 atoms, 648 k-points, spin-polarised): from 77 s (2 steps) to 4.8 min (3 steps) on 16 vCPUs (Intel Xeon), summing to 16 min."]}}